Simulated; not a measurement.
{"formula": "Na4Sn3F10", "space_group": "C2/c", "property": "refractive index and optical absorption", "method": {"name": "r²SCAN by independent particles, moved to HSE06's gap, without excitons, local fields, phonons or spin–orbit coupling", "program": "dft", "known_error": "In our tests on 54 crystals with direct gaps over 1.2 eV, it missed the refractive index measured below the gap by 3% on average, while Abbe numbers were about a quarter too high, and absorption near the edge was often only half the measured."}, "notes": ["The onsets rest on HSE06's gap, which is too narrow in such halides, and leave out excitons, which lower a real edge and so take back part of that error. In our tests on five, that gap lay from 1.5 eV under the measured edge of absorption to 0.3 above it.", "Coordinates of k are in the reciprocal axes of the conventional cell.", "The remaining notes are on the crystal's structure and ground state.", "The gap of a halide in r²SCAN is typically 25 to 35% too narrow, by our tests."], "caution": "The crystal's structure or ground state is in some doubt; see the notes after the results.", "values": {"refractive_index_at_long_wavelengths": 1.59, "electronic_permittivity": 2.53, "refractive_index_at_589_nm": 1.63, "refractive_index_at_589_nm_by_polarisation": {"along b": 1.61, "perpendicular to the bc plane": 1.61, "along c": 1.67}, "birefringence_at_long_wavelengths": 0.049, "birefringence_at_589_nm": 0.066, "abbe_number": 21, "onset_of_direct_absorption_at_1_per_μm_eV": 4.65, "onset_above_band_gap_eV": 0.43, "onset_of_direct_absorption_at_10_per_μm_eV": 4.8, "direct_absorption_at_589_nm_per_μm": 0, "efficiency_of_an_ideal_solar_cell_0.5_μm_thick_by_direct_absorption_percent": 0.0}, "structure": {"cell": {"a": 12.001, "b": 18.049, "c": 5.403, "beta": 91.77}, "sites": [["Na", "4e", 0, 0.0471, 0.25], ["Na", "4e", 0, 0.8442, 0.25], ["Na", "8f", 0.1713, 0.2291, 0.2498], ["Sn", "4e", 0, 0.657, 0.25], ["Sn", "8f", 0.2488, 0.0809, 0.8347], ["F", "8f", 0.036, 0.2587, 0.515], ["F", "8f", 0.1045, 0.0491, 0.614], ["F", "8f", 0.122, 0.122, 0.0499], ["F", "8f", 0.1693, 0.3195, 0.9349], ["F", "8f", 0.2328, 0.1703, 0.6075]], "relaxed_in": "r²SCAN", "starting_structure": "a measured one from the Crystallography Open Database"}, "ground_state": {"method": "r²SCAN", "program": "dft", "energy_above_hull_meV_per_atom": 0, "magnetic_order": "none"}, "notes_on_the_results": {"notes": ["Every transition is moved up by 0.63 eV, which makes the least direct gap 4.62 eV, as in HSE06. The band gap in HSE06 is 4.22 eV, and without phonons nothing is absorbed between the two.", "The transition across r²SCAN's least direct gap, at a point near k = (0.43, 0, 0.31), is weak: its Kane energy 2|p|²/m is 0.19 eV, as a mean over polarisations. The first transition at that point whose mean Kane energy is 1 eV or more lies 0.44 eV higher.", "Some polarisation reaches 1 per μm at 4.62 eV, and at 4.70 eV all of them do, a spread of 0.08 eV. The first polarisation lies at 12° from c and the last along a, 81° apart.", "Up to 12 eV, the mean ε₂, smoothed by 0.1 eV, has peaks of 2.8 at 5.3 eV, 3.1 at 5.8 eV, 2.6 at 6.3 eV and 1.7 at 8.7 eV.", "The remaining notes are on the crystal's structure and ground state.", "Its volume ends 5% smaller than in the measured structure from which it began, which is beyond the usual error."]}, "run_times": {"this_property": ["HSE06 single point with band energies (34 atoms, 12 k-points, bands at 6 k-points): 45 s on 16 vCPUs (AMD EPYC).", "r²SCAN single point with independent-particle optics (34 atoms, 32 k-points, 16-point k-mesh for the optics, 265 bands, k·p interpolation between the k-points): 51 s on 16 vCPUs (AMD EPYC).", "r²SCAN single point with independent-particle optics (34 atoms, 32 k-points, 1 k-point for the optics, 64 empty bands): 23 s on 16 vCPUs (AMD EPYC).", "Together these used 32 vCPU-minutes."]}}